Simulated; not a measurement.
{"formula": "RbNaPbF6", "space_group": "P312", "property": "band gap", "method": {"name": "HSE06, without phonons or spin–orbit coupling, but for the values that name the coupling", "program": "dft"}, "notes": ["The change that spin–orbit coupling makes to the gap is from HSE06 made self-consistent with it.", "Coordinates of k are in the reciprocal axes of the conventional cell."], "structure": {"cell": {"a": 5.888, "c": 5.86}, "sites": [["Rb", "1a", 0, 0, 0], ["Na", "1d", "1/3", "2/3", 0.5], ["Pb", "1f", "2/3", "1/3", 0.5], ["F", "6l", 0.3877, 0.0281, 0.6979]], "relaxed_in": "r²SCAN", "starting_structure": "a calculated one from the Alexandria database"}, "values": {"band_gap_eV": 5.84, "gap_type": "direct", "valence_top_at": "Γ", "conduction_bottom_at": "Γ", "least_direct_gap_eV": 5.84, "band_gap_with_spin_orbit_eV": 5.84, "least_direct_gap_with_spin_orbit_eV": 5.84}, "ground_state": {"method": "r²SCAN", "program": "dft", "energy_above_hull_meV_per_atom": 20, "band_gap_eV": 4.57, "band_gap_with_spin_orbit_eV": 4.58, "magnetic_order": "none"}, "notes_on_the_results": {"notes": ["The valence bands are as high at a point near k = (0.15, 0.15, 0.09), to within 0.01 eV."], "on_the_method": {"known_error": "In our tests on ten ionic halides to which it gave 4 to 6 eV, HSE06 was 1.1 to 2.6 eV narrower than the measured band gap."}}, "run_times": {"this_property": ["HSE06 single point with band energies, 2 runs (9 atoms, bands at 1 k-point): 10 s (3×3×3 k-mesh) and 12 s (4×4×4 k-mesh) on 16 vCPUs (Intel Xeon).", "HSE06+SOC single point with band energies (9 atoms, 3×3×3 k-mesh, bands at 1 k-point): 61 s on 16 vCPUs (Intel Xeon).", "Together these used 22 vCPU-minutes."]}}